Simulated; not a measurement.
{"formula": "InNbF6", "space_group": "R-3m", "property": "spin–orbit splittings at the band edges", "method": {"name": "r²SCAN with spin–orbit coupling", "program": "dft", "known_error": "In our tests on 11 semiconductors with no atom heavier than tellurium, r²SCAN's split-off energies were typically 5% under the measured ones (in Carrier and Wei, arXiv:cond-mat/0403409), while its gaps are usually too narrow, and its spin splittings have had only one test against measurement (Sakano et al., arXiv:1205.3005)."}, "notes": ["The bands, and so the gap, were made self-consistent with spin–orbit coupling, with no atom moved.", "The crystal has an inversion, which with time reversal keeps every level twofold, so no band's spins are split.", "Coordinates of k are in the reciprocal axes of the conventional cell.", "The remaining notes are on the crystal's structure and ground state.", "The gap of a halide in r²SCAN is typically 25 to 35% too narrow, by our tests."], "caution": "Some of these results are doubtful; see the notes after them.", "structure": {"cell": {"a": 5.564, "c": 15.487}, "sites": [["In", "3a", 0, 0, 0], ["Nb", "3b", 0, 0, 0.5], ["F", "18h", 0.1604, 0.8396, 0.4282]], "relaxed_in": "r²SCAN", "starting_structure": "a calculated one from the Alexandria database"}, "values": {"r²SCAN_gap_without_the_coupling_eV": 3.97, "r²SCAN_gap_with_the_coupling_eV": 3.93, "valence_top_at": "near k = (0.49, 0.01, 0.51)", "conduction_bottom_at": "zone-boundary point k = (0, 0, 1.5)", "valence_spin_splitting_meV": 0, "valence_spin_splitting_coefficient_α_eV_Å": 0, "conduction_spin_splitting_meV": 0, "conduction_spin_splitting_coefficient_α_eV_Å": 0}, "ground_state": {"method": "r²SCAN", "program": "dft", "energy_above_hull_meV_per_atom": 46, "magnetic_order": "none"}, "notes_on_the_results": {"notes": ["Without the coupling, the conduction edge at the zone-boundary point k = (0, 0, 1.5) has three levels within 181 meV. With it, the second pair of levels there lies 47 meV higher than the first, and the third 241 meV higher. The closest fit to one threefold level has a split-off energy of 120 meV, with the reverse of the coupling's sign in p orbitals. That doesn't count as a value, since unrelated levels can fit an energy so far under their spread by chance.", "Without the coupling, the valence edge isn't a threefold level that lies clear of the other bands, so it gets no split-off energy.", "The remaining notes are on the crystal's structure and ground state.", "The crystal lies 46 meV per atom above another structure of this formula, one from our own calculations in space group P2/c."]}, "run_times": {"this_property": ["r²SCAN+SOC single point with band energies (8 atoms, 4×4×4 k-mesh, with a search for the band edges over many further k-points): 6 s on 16 vCPUs (Intel Xeon)."]}}